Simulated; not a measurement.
{"formula": "Ag2GaAlS4", "space_group": "I-4", "property": "point defect", "of": {"defect": "Al on Ga's site"}, "method": {"name": "DD-RSH-CAM supercell at one k-point, with the atoms held where r²SCAN left them after a search in PBEsol, and corrected for its size", "program": "VASP 6.6.1, with our DFT code for the band gap and the permittivities, and pydefect 0.10.1 for the correction", "known_error": "This sort of defect wasn't checked systematically, but donors' levels deeper than 0.1 eV were 0.4 eV from measured ones on average, and anion vacancies' 0.2 eV."}, "notes": ["Charges from +2 to −2 were calculated, in a supercell of 48 atoms whose images lie 10.5 Å apart. There, at one mean-value k-point, away from Γ, VASP relaxed 14 defect structures with PBEsol, and then, with r²SCAN, the best at each charge that the defect held. A relaxation stops, often at its first step in the second functional, once it is predicted to gain under 4 meV more in the first or 8 meV in the second, and that gain is counted. One that runs out of steps may have up to 50 meV left. The size correction (after Kumagai and Oba) uses a static permittivity of 8.2 to 8.3 by axis.", "An electron that might trap itself beside it wasn't sought. Only the nearest neighbours are listed, so longer bonds may be left out.", "The remaining notes are on the crystal's structure and ground state.", "r²SCAN puts Cu's and Ag's filled d levels too high, so such a compound's gap is typically 0.6 to 1.1 eV too narrow, and can close."], "values": {"host_band_gap_eV": 3.33, "stable_charges": [0], "transition_levels": []}, "structure": {"cell": {"a": 5.745, "c": 10.36}, "sites": [["Ag", "2a", 0, 0, 0], ["Ag", "2c", 0, 0.5, 0.25], ["Ga", "2b", 0, 0, 0.5], ["Al", "2d", 0, 0.5, 0.75], ["S", "8g", 0.2078, 0.2514, 0.6262]], "relaxed_in": "r²SCAN", "starting_structure": "a calculated one from the Open Quantum Materials Database"}, "ground_state": {"method": "r²SCAN", "program": "our DFT code", "energy_above_hull_meV_per_atom": 1, "magnetic_order": "none"}, "notes_on_the_results": {"notes": ["VASP then ran DD-RSH-CAM on one of the defect's structures and on the perfect cell, with the atoms held. Those are the states that were stable in r²SCAN or might become so, and the hybrid hasn't tested any other charge. The valence-band top is the perfect cell's highest level, moved by r²SCAN's step from its k-point to the true top, and the gap of 3.3 eV is DD-RSH-CAM's by our DFT code. DD-RSH-CAM's share of exact exchange falls from 100% at short range to 18% at long range, which is the inverse of the crystal's electronic permittivity, and is half way between at 0.4 Å.", "The defect is neutral at every Fermi level, with no level found in the gap. No positive state was found to be stable in the gap. No negative state was found to be stable in the gap.", "Counting from the valence-band top, the study from r²SCAN's energies, in HSE06's gap of 2.7 eV, has no level in the gap.", "At a charge of 0, it has 4 S at 2.25 Å, where Ga had 4 S at 2.28 Å."]}, "run_times": {"this_property": ["Our DFT code, r²SCAN DFPT permittivity and Born charges with their ground state (8 atoms, 5×5×5 k-mesh, further k-points of its own for the field's response): 97 s on 4 vCPUs (Intel Xeon Platinum 8259CL).", "Our DFT code, RPA@r²SCAN dielectric matrix at one q-point with its ground state (8 atoms, 4 k-points, 713 empty bands, 150 eV screening cutoff): 11 s on 16 vCPUs (AMD EPYC).", "Our DFT code, DD-RSH-CAM single point (8 atoms, 4×4×4 k-mesh): 26 s on 16 vCPUs (AMD EPYC).", "Our DFT code, DD-RSH-CAM's screened stand-in single point with band energies (8 atoms, 4×4×4 k-mesh, bands at 2 k-points): 59 s on 16 vCPUs (AMD EPYC).", "Our DFT code, r²SCAN single point (8 atoms, 4×4×4 k-mesh): 5 s on 4 vCPUs (Intel Xeon 6975P-C).", "Our DFT code, HSE06 single point with band energies (8 atoms, 4×4×4 k-mesh, bands at 2 k-points): 46 s on 16 vCPUs (AMD EPYC).", "Our DFT code, r²SCAN single point with band energies (8 atoms, 5×5×5 k-mesh, bands at 4 k-points): 10 s on 4 vCPUs (AMD EPYC).", "Our DFT code, r²SCAN DFPT Γ-point phonons, permittivity and Born charges with their ground state (8 atoms, 5×5×5 k-mesh, further k-points of its own for the field's response): 37 s on 16 vCPUs (AMD EPYC).", "pydefect, finite-size charge corrections, 14 runs: 1 to 3 s each on 4 vCPUs, summing to 27 s.", "Its runs, timed or not, include those on the perfect crystal, and the semilocal search for the defect's structures."]}}